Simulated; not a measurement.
{"formula": "BiTaO4", "space_group": "Pnna", "property": "point defect", "of": {"defect": "F on O's site", "site": ["O", "8e", 0.1435, 0.6959, 0.0058]}, "method": {"name": "r²SCAN supercell at one k-point, searched from several starting structures in PBEsol, corrected for its size, and set against HSE06's band edges", "program": "VASP 6.6.1, with our DFT code for the band edges and the permittivity, and pydefect 0.10.1 for the correction", "known_error": "Twenty donors' levels were 0.15 eV from measured ones on average, but the seven deeper than 0.1 eV were 0.4 off and the worst 1.4; formation energies were 0.5 eV off for Schottky and Frenkel pairs, nearly all in halides, and a like calculation of neutral oxygen vacancies was 0.8 eV off."}, "notes": ["Charges from +1 to −1 were calculated, in a supercell of 96 atoms whose images lie 11.3 Å apart. There, at one mean-value k-point, away from Γ, VASP relaxed twelve defect structures with PBEsol, and then, with r²SCAN, the best at each charge that the defect held. A relaxation stops, often at its first step in the second functional, once it is predicted to gain under 4 meV more in the first or 8 meV in the second, and that gain is counted. One that runs out of steps may have up to 50 meV left. The size correction (after Kumagai and Oba) uses a static permittivity of 30 to 112 by axis. Of two sites it is on the one that is lowest at a charge of +1, by 0.40 eV in PBEsol. Its other charges were started only there, and on another site its levels may differ.", "Only the nearest neighbours are listed, so longer bonds may be left out. In such a compound of Bi and Ta, HSE06's gap may be too wide as well as too narrow, and the levels' depths err with it. The edges' error also passes into the formation energies of charged states, and of those with a shallow or localised carrier.", "The remaining notes are on the crystal's structure and ground state.", "With spin–orbit coupling a gap in r²SCAN is usually too narrow, so it needn't be nearer the real one than the gap without."], "caution": "Some of these results are doubtful; see the notes after them.", "structure": {"cell": {"a": 5.66, "b": 11.801, "c": 4.985}, "sites": [["Bi", "4c", 0.25, 0, 0.2209], ["Ta", "4d", 0.6361, 0.25, 0.25], ["O", "8e", 0.0849, 0.0977, 0.9123], ["O", "8e", 0.1435, 0.6959, 0.0058]], "relaxed_in": "r²SCAN", "starting_structure": "a measured one from the Crystallography Open Database"}, "values": {"host_band_gap_eV": 4.45, "stable_charges": [1], "further_charges_may_be_stable": true, "transition_levels": [], "formation_energy_with_fermi_level_at_valence_band_top_eV": {"+1": -2.84}, "formation_energy_with_fermi_level_in_mid_gap_eV": -0.62, "growth_for_these_energies": {"favours_the_defect": "most", "chemical_potentials_from_elements_at_0_K_eV": {"F": -3.48, "O": -2.46}, "in_equilibrium_with": ["elemental Bi", "solid BiF₃ from the Materials Project", "solid TaO₂F from our own calculations"]}}, "ground_state": {"method": "r²SCAN", "program": "our DFT code", "energy_above_hull_meV_per_atom": 0, "magnetic_order": "none"}, "notes_on_the_results": {"notes": ["Aligned by the mean electrostatic potential, HSE06's valence-band top lies 0.67 eV below r²SCAN's, and its conduction-band bottom 0.28 eV above r²SCAN's, whose gap is 3.50 eV with the supercell's settings. These values leave out spin–orbit coupling, which narrows the ground state's gap by 0.27 eV. Unless it is said below, a deep level stays put while those edges move, so its depth changes by that edge's shift.", "At a charge of +1, it has 2 Ta at 2.11 to 2.24 Å, where O had 2 Ta at 1.89 to 2.10 Å. At a charge of −1, it has 2 Ta at 2.15 to 2.25 Å, where O had 2 Ta at 1.89 to 2.10 Å.", "The following capture's numbers are only for information, and aren't settled, since the energy of one of its two charges isn't. At a charge of −1 the defect can capture a hole from the valence-band top, which frees 3.49 eV. The atoms then move, by 5.5 amu^½ Å in mass-weighted distance, and give 0.94 eV to phonons, so the emission peaks at 2.55 eV. Of that relaxation, 0.16 eV is the correction for the cell's size, mostly for the ions' polarisation beyond it. The motion and its forces are only those within the cell. By the forces that set off that motion, the phonons' mean energy is 42 meV, and so the Huang–Rhys factor is 22. That makes the band 0.47 eV wide at half its height in the cold, and 0.57 eV at 300 K. The two states' parabolas cross 1.7 eV up, which is the classical barrier to capture without light. Any error in HSE06's gap passes into these energies. This capture is at the level (0/−1), 3.49 eV above the valence-band top and 0.96 eV below the conduction-band bottom. That isn't among the levels above, since the state at a charge of 0 misses being stable by 0.27 eV where it comes nearest. In that state, with one unpaired electron and 63% of the atoms' spin on two Bi, it has 2 Ta at 2.13 to 2.24 Å, where O had 2 Ta at 1.89 to 2.10 Å.", "At a charge of −1, but for the move of the conduction-band bottom to HSE06's, electrons are bound hardly more deeply than in the perfect crystal, if at all, and may lie on the host. So that charge isn't counted. Whether a charge more negative than +1 is stable isn't known, since that turns on an energy that this method can't give.", "These numbers aren't settled, and are only for information. With the Fermi level at the valence-band top, the formation energy came out at 1.20 eV at a charge of 0 and 4.69 eV at −1. Counted from the valence-band top, the runs put the level (+1/−1) at 3.76 eV.", "F₂ and O₂ are taken as no richer than at 1000 K and 1 bar, and all else is at 0 K. With the Fermi level less than 2.84 eV above the valence-band top its energy is below zero, so it would form until it had pushed the Fermi level back.", "The remaining notes are on the crystal's structure and ground state.", "Without spin–orbit coupling, a wide gap in r²SCAN of an oxide of Bi is typically within about 10% of the measured edge of absorption."]}, "run_times": {"this_property": ["Our DFT code, r²SCAN single point (24 atoms, 24 k-points): 12 s on 4 vCPUs (AMD EPYC).", "Our DFT code, HSE06 single point with band energies (24 atoms, 18 k-points, bands at 3 k-points): 68 s on 16 vCPUs (AMD EPYC).", "Our DFT code, r²SCAN single point with band energies (24 atoms, 64 k-points, bands at 4 k-points): 22 s on 4 vCPUs (AMD EPYC).", "Our DFT code, r²SCAN DFPT Γ-point phonons, permittivity and Born charges with their ground state (24 atoms, 24 k-points, further k-points of its own for the field's response): 68 s on 16 vCPUs (AMD EPYC).", "Our DFT code, r²SCAN DFPT Γ-point phonons with their ground state (24 atoms, 120 k-points): 2.3 min on 16 vCPUs (AMD EPYC).", "pydefect, finite-size charge corrections, 15 runs: 2 to 4 s each on 4 vCPUs, summing to 41 s.", "Its runs, timed or not, include those on the perfect crystal, and any on an element, but not those behind its hull of competing phases."]}}